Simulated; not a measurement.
{"formula": "SrTiO3", "space_group": "Imma", "property": "point defect", "of": {"defect": "interstitial Sr"}, "method": {"name": "HSE06 supercell at one k-point, with the atoms held where r²SCAN left them after a search in PBEsol, and corrected for its size", "program": "VASP 6.6.1, with our DFT code for the band gap and the permittivities, and pydefect 0.10.1 for the correction"}, "notes": ["Only its likeliest places were calculated, so a lower one may have been missed. Only the nearest neighbours are listed, so longer bonds may be left out.", "A shallow level's depth isn't the hybrid's own, since the model takes its mass and permittivity from the study in r²SCAN. In such a compound of Ti, HSE06's gap may be too wide as well as too narrow, and the levels' depths err with it.", "The remaining notes are on the crystal's structure and ground state.", "The gap in r²SCAN is typically 20 to 30% too narrow, by our tests."], "caution": "Some of these results are doubtful; see the notes after them.", "values": {"host_band_gap_eV": 3.38, "stable_charges": null, "transition_levels": [{"charges": "+2/+1", "above_valence_band_eV": 3.38, "below_conduction_band_eV": 0.0, "kind": "shallow donor"}, {"charges": "+1/0", "above_valence_band_eV": 3.38, "below_conduction_band_eV": 0.0, "kind": "shallow donor"}]}, "structure": {"cell": {"a": 5.522, "b": 7.805, "c": 5.53}, "sites": [["Sr", "4e", 0, 0.25, 0.5003], ["Ti", "4a", 0, 0, 0], ["O", "4e", 0, 0.25, 0.0228], ["O", "8g", 0.25, 0.5115, 0.25]], "relaxed_in": "r²SCAN", "starting_structure": "a calculated one from the Open Quantum Materials Database"}, "ground_state": {"method": "r²SCAN", "program": "our DFT code", "energy_above_hull_meV_per_atom": 0, "magnetic_order": "none"}, "notes_on_the_results": {"notes": ["By its imaginary polar vibration the perfect crystal would distort at 0 K, and these numbers are for the undistorted form.", "Charges from +2 to 0 were calculated, in a supercell of 60 atoms whose images lie 9.6 Å apart. There, at one mean-value k-point, away from Γ, VASP relaxed six defect structures with PBEsol, and then, with r²SCAN, the best at each charge that the defect held. A relaxation stops, often at its first step in the second functional, once it is predicted to gain under 4 meV more in the first or 8 meV in the second, and that gain is counted. One that runs out of steps may have up to 50 meV left. The size correction (after Kumagai and Oba) uses a static permittivity taken as over 200. In our DFT code's perturbation theory with r²SCAN a polar vibration is imaginary, at 91i cm⁻¹, so the crystal has no static permittivity of its own, and that vibration is taken as real and very soft.", "VASP then ran HSE06 on two of the defect's structures and on the perfect cell, with the atoms held. Those are the states that were stable in r²SCAN or might become so, and the hybrid hasn't tested any other charge. The valence-band top is the perfect cell's highest level, moved by r²SCAN's step from its k-point to the true top, and the gap of 3.4 eV is HSE06's by our DFT code.", "The study in r²SCAN has these doubts. A separate search, for the crystal's doping limits, found this defect lower, with a formation energy at the valence-band top of −0.64 eV at a charge of +3. So which charges are stable isn't settled, nor is any level or energy that this undercuts. The hybrid ran only on its structures, so a level beside a charge of +3 isn't settled here either.", "As the Fermi level rises through the gap, the defect's charge seems to go from +2 to +1, then 0. (+2/+1) is shallow: no deeper state of its electron was found, and a hydrogen-like model with a calculated band mass of 0.85 free-electron masses binds it by under 0.01 eV. (+1/0) is shallow: no deeper state of its electron was found, and a hydrogen-like model with a calculated band mass of 0.85 free-electron masses binds it by under 0.01 eV. No negative state was found to be stable in the gap.", "Counting from the valence-band top, the study from r²SCAN's energies, in the same gap, has (+2/+1) shallow, under 0.01 eV from the conduction-band bottom by a hydrogen-like model; (+1/0) shallow, under 0.01 eV from the conduction-band bottom by a hydrogen-like model.", "At a charge of +2, it has 6 O at 2.26 to 2.73 Å and 1 Sr at 2.44 Å, and one Sr atom has moved 1.2 Å away from it.", "In HSE06 some of the charge is in a band at a charge of +1, so that state is left out.", "No run was made at a negative charge, since the search stops where PBEsol shows no level of the defect's own for more electrons, so such a state isn't ruled out.", "These further numbers aren't settled. A state at a charge of +1 isn't counted, since some of the charge is in a band. If it is counted, then by HSE06's own states, at +2 and +1, (+2/+1) lies 0.14 eV inside the conduction band. The energy of so spread an electron depends on the cell. At its one k-point, the perfect crystal's lowest empty level lies 0.35 eV above the conduction-band bottom, and the electron gains up to 0.18 eV by exchange with itself.", "The remaining notes are on the crystal's structure and ground state.", "The crystal's relaxation began in space group Pnma with 20 atoms in the primitive cell, and ended within 0.03 Å of the higher symmetry of space group Imma."], "on_the_method": {"known_error": "This sort of defect wasn't checked systematically, but donors' levels deeper than 0.1 eV were 0.3 eV from measured ones on average, and anion vacancies' 0.5 eV."}}, "run_times": {"this_property": ["Our DFT code, r²SCAN single point, 2 runs (10 atoms): 5 s (4×4×4 k-mesh) and 11 s (300 k-points) on 4 vCPUs (Intel Xeon).", "Our DFT code, HSE06 single point with band energies (10 atoms, 4×4×4 k-mesh, bands at 4 k-points): 26 s on 16 vCPUs (Intel Xeon).", "Our DFT code, r²SCAN single point with band energies (10 atoms, 6×6×6 k-mesh, bands at 4 k-points): 8 s on 4 vCPUs (Intel Xeon).", "Our DFT code, r²SCAN DFPT Γ-point phonons, permittivity and Born charges with their ground state (10 atoms, 5×5×5 k-mesh, further k-points of its own for the field's response): 18 s on 16 vCPUs (AMD EPYC).", "pydefect, finite-size charge corrections, 9 runs: 2 to 3 s each on 4 vCPUs, summing to 20 s.", "Its runs, timed or not, include those on the perfect crystal, and the semilocal search for the defect's structures."]}}